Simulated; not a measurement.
{"formula": "SrAu3Si", "space_group": "P4/nmm", "property": "Bader charges", "method": {"name": "r²SCAN, with Bader's analysis of the density", "program": "our DFT code", "known_error": "In our tests on over 100 crystals, our DFT code's and VASP's mean charges of an element differed by 0.01 e in the median, and by about 0.3 e at most, in perchlorates, where our DFT code's match a calculation with all the electrons."}, "notes": ["Sites are numbered by element in the order of the structure's list, and are given only where an element's atoms differ by 0.05 e or more.", "A Bader charge is not an oxidation state: in a salt it's usually smaller, and in an alloy it also counts how the atoms share the space.", "Our own script averages the atoms' charges, and gives any maximum of the density on a bond between two like atoms of a non-metal or metalloid to those atoms.", "Electrons between the atoms, as in an electride, count as an atom's unless the density has a maximum there.", "The values leave out spin–orbit coupling."], "values": {"mean_charges_e": {"Sr": 1.49, "Au": -0.75, "Si": 0.75}, "charges_of_unlike_sites_e": {"Au1": -0.88, "Au2": -0.68}, "mean_basin_volumes_Å3": {"Sr": 18.5, "Au": 25.1, "Si": 13.5}}, "structure": {"origin_choice": 2, "cell": {"a": 6.35, "c": 5.315}, "sites": [["Sr", "2a", 0.75, 0.25, 0], ["Au", "2c", 0.25, 0.25, 0.1577], ["Au", "4e", 0, 0, 0.5], ["Si", "2c", 0.25, 0.25, 0.7097]], "relaxed_in": "r²SCAN", "starting_structure": "a calculated one, made by putting other elements into a structure from the Materials Project or the Crystallography Open Database and relaxing it with the learned potential PET-OMat"}, "ground_state": {"method": "r²SCAN", "program": "our DFT code", "energy_above_hull_meV_per_atom": 0, "magnetic_order": "none"}, "run_times": {"this_property": ["Our DFT code, r²SCAN single point with Bader charges (10 atoms, 384 k-points): 28 s on 4 vCPUs (AMD EPYC)."]}}